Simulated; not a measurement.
{"formula": "ZrO2", "space_group": "Pbca", "property": "phonon spectrum", "method": {"name": "harmonic phonons by finite displacements in r²SCAN", "program": "The DFT code for the forces and phonopy 4.13 for the interpolation, with our own scripts for the force constants and sums", "known_error": "In our tests of r²SCAN on insulators without moments, the highest optical frequency at Γ, without any longitudinal shift, was typically 1.3% from the measured one (91 crystals) and the entropy at 298 K 1.2% (62), with nine in ten within about 6 and 4%, but one soft polar mode was 30% too low."}, "notes": ["The force constants are from frozen waves at 10 distinct wavevectors, on a superlattice that is at least 14 Å across.", "The LO–TO splitting is from Born charges and ε∞ found by perturbation theory with r²SCAN.", "The sums over the modes are given whether or not the crystal survives to each temperature, and leave out anharmonicity and thermal expansion.", "An instability between the calculated wavevectors could be missed, as could a weak one to a uniform strain.", "The Debye temperature is that of a Debye spectrum with the same mean frequency, and can lie far from the usual one, which rests on the sound waves.", "The dispersion's lines are in the reciprocal axes of the conventional cell, and run from Γ up to the wave that doubles the primitive cell. A point with * is interpolated, which is least sure for the lowest branches, and can make a real mode imaginary. At ζ = 0 the longitudinal modes have their shift for that direction.", "Wavevectors q are in the reciprocal axes of the conventional cell.", "The remaining notes are on the crystal's structure and ground state.", "The gap in r²SCAN is typically 20 to 30% too narrow, by our tests."], "values": {"has_imaginary_modes": false, "highest_frequency_cm-1": 787, "optical_frequencies_at_gamma_cm-1": [103, 117, 136, 144, 167, 168, 173, 174, 178, 181, 188, 197, 202, 211, 226, 243, 248, 252, 254, 256, 272, 276, 286, 293, 296, 300, 301, 307, 310, 312, 322, 332, 335, 341, 345, 354, 361, 362, 364, 388, 396, 397, 398, 405, 414, 433, 438, 449, 475, 482, 489, 504, 533, 539, 540, 554, 554, 556, 582, 588, 594, 628, 650, 673, 674, 680, 712, 712, 786], "frequencies_at_zone_boundary_cm-1": {"q = (0, 1/2, 0)": [62, 62, 73, 73, 128, 128, 158, 158, 162, 162, 169, 169, 191, 191, 196, 196, 214, 214, 224, 224, 259, 259, 277, 277, 292, 292, 301, 301, 305, 305, 319, 319, 324, 324, 337, 337, 346, 346, 356, 356, 376, 376, 390, 390, 402, 402, 415, 415, 451, 451, 473, 473, 477, 477, 538, 538, 545, 545, 572, 572, 574, 574, 608, 608, 645, 645, 672, 672, 700, 700, 786, 786], "q = (1/2, 0, 0)": [108, 108, 119, 119, 140, 140, 148, 148, 169, 169, 183, 183, 205, 205, 215, 215, 224, 224, 250, 250, 256, 256, 258, 258, 282, 282, 294, 294, 295, 295, 321, 321, 326, 326, 356, 356, 362, 362, 371, 371, 378, 378, 403, 403, 420, 420, 439, 439, 471, 471, 481, 481, 501, 501, 514, 514, 527, 527, 545, 545, 578, 578, 583, 583, 652, 652, 676, 676, 684, 684, 734, 734], "q = (0, 1/2, 1/2)": [120, 120, 120, 120, 143, 143, 143, 143, 173, 173, 173, 173, 215, 215, 215, 215, 249, 249, 249, 249, 251, 251, 251, 251, 272, 272, 272, 272, 315, 315, 315, 315, 341, 341, 341, 341, 359, 359, 359, 359, 393, 393, 393, 393, 424, 424, 424, 424, 456, 456, 456, 456, 498, 498, 498, 498, 556, 556, 556, 556, 582, 582, 582, 582, 665, 665, 665, 665, 726, 726, 726, 726], "q = (0, 0, 1/2)": [121, 121, 123, 123, 128, 128, 152, 152, 156, 156, 188, 188, 220, 220, 229, 229, 237, 237, 238, 238, 243, 243, 260, 260, 264, 264, 287, 287, 312, 312, 320, 320, 331, 331, 335, 335, 356, 356, 371, 371, 388, 388, 401, 401, 416, 416, 435, 435, 452, 452, 455, 455, 494, 494, 504, 504, 555, 555, 556, 556, 562, 562, 610, 610, 659, 659, 668, 668, 720, 720, 730, 730], "q = (1/2, 1/2, 0)": [122, 122, 122, 122, 142, 142, 142, 142, 171, 171, 171, 171, 215, 215, 215, 215, 232, 232, 232, 232, 264, 264, 264, 264, 286, 286, 286, 286, 311, 311, 311, 311, 342, 342, 342, 342, 366, 366, 366, 366, 385, 385, 385, 385, 434, 434, 434, 434, 480, 480, 480, 480, 494, 494, 494, 494, 549, 549, 549, 549, 578, 578, 578, 578, 651, 651, 651, 651, 720, 720, 720, 720], "q = (1/2, 1/2, 1/2)": [139, 139, 139, 139, 146, 146, 146, 146, 170, 170, 170, 170, 173, 173, 173, 173, 245, 245, 245, 245, 250, 250, 250, 250, 309, 309, 309, 309, 318, 318, 318, 318, 367, 367, 367, 367, 386, 386, 386, 386, 421, 421, 421, 421, 434, 434, 434, 434, 477, 477, 477, 477, 508, 508, 508, 508, 530, 530, 530, 530, 564, 564, 564, 564, 665, 665, 665, 665, 692, 692, 692, 692], "q = (1/2, 0, 1/2)": [140, 140, 140, 140, 145, 145, 145, 145, 150, 150, 150, 150, 197, 197, 197, 197, 238, 238, 238, 238, 247, 247, 247, 247, 308, 308, 308, 308, 323, 323, 323, 323, 367, 367, 367, 367, 390, 390, 390, 390, 410, 410, 410, 410, 442, 442, 442, 442, 481, 481, 481, 481, 504, 504, 504, 504, 527, 527, 527, 527, 568, 568, 568, 568, 662, 662, 662, 662, 694, 694, 694, 694]}, "dispersion_cm-1": {"(ζ, 0, 0)": {"ζ = 0": [0, 0, 0, 103, 117, 136, 144, 167, 168, 173, 174, 178, 188, 197, 202, 203, 211, 226, 244, 248, 252, 254, 256, 272, 277, 286, 293, 296, 300, 301, 307, 310, 312, 329, 332, 335, 341, 354, 361, 362, 364, 375, 396, 397, 398, 405, 414, 433, 438, 449, 475, 482, 489, 504, 520, 539, 540, 554, 554, 556, 582, 588, 594, 628, 649, 673, 674, 680, 680, 712, 712, 786], "ζ = 1/4*": [61, 63, 118, 123, 132, 145, 146, 154, 163, 170, 172, 178, 184, 195, 207, 219, 226, 231, 232, 248, 248, 255, 262, 266, 279, 290, 294, 297, 298, 304, 311, 325, 333, 333, 338, 338, 356, 359, 360, 367, 386, 388, 392, 393, 405, 411, 415, 436, 439, 440, 479, 481, 484, 506, 518, 543, 543, 544, 552, 563, 567, 583, 585, 612, 645, 665, 672, 678, 680, 704, 717, 765], "ζ = 1/2": [108, 108, 119, 119, 140, 140, 148, 148, 169, 169, 183, 183, 205, 205, 215, 215, 224, 224, 250, 250, 256, 256, 258, 258, 282, 282, 294, 294, 295, 295, 321, 321, 326, 326, 356, 356, 362, 362, 371, 371, 378, 378, 403, 403, 420, 420, 439, 439, 471, 471, 481, 481, 501, 501, 514, 514, 527, 527, 545, 545, 578, 578, 583, 583, 652, 652, 676, 676, 684, 684, 734, 734]}, "(0, ζ, 0)": {"ζ = 0": [0, 0, 0, 105, 117, 136, 144, 167, 168, 173, 174, 178, 181, 188, 197, 202, 211, 226, 243, 248, 254, 256, 272, 276, 282, 286, 296, 300, 301, 307, 310, 310, 312, 322, 335, 341, 345, 349, 354, 361, 362, 388, 395, 396, 398, 405, 414, 433, 438, 449, 475, 477, 482, 489, 533, 539, 540, 554, 554, 556, 582, 588, 594, 628, 640, 650, 673, 674, 680, 712, 786, 787], "ζ = 1/4*": [32, 38, 63, 91, 102, 146, 149, 165, 168, 171, 171, 182, 183, 186, 195, 204, 206, 207, 233, 242, 255, 265, 269, 281, 290, 294, 296, 297, 301, 308, 308, 311, 321, 328, 334, 344, 345, 348, 349, 361, 363, 389, 393, 394, 403, 404, 405, 427, 440, 457, 466, 477, 480, 486, 536, 538, 540, 553, 560, 564, 579, 584, 597, 622, 642, 649, 668, 678, 687, 709, 786, 787], "ζ = 1/2": [62, 62, 73, 73, 128, 128, 158, 158, 162, 162, 169, 169, 191, 191, 196, 196, 214, 214, 224, 224, 259, 259, 277, 277, 292, 292, 301, 301, 305, 305, 319, 319, 324, 324, 337, 337, 346, 346, 356, 356, 376, 376, 390, 390, 402, 402, 415, 415, 451, 451, 473, 473, 477, 477, 538, 538, 545, 545, 572, 572, 574, 574, 608, 608, 645, 645, 672, 672, 700, 700, 786, 786]}, "(0, 0, ζ)": {"ζ = 0": [0, 0, 0, 103, 117, 136, 144, 167, 168, 173, 174, 178, 181, 188, 197, 202, 211, 226, 243, 252, 252, 254, 256, 276, 286, 293, 296, 300, 301, 302, 307, 310, 312, 322, 332, 335, 341, 345, 354, 361, 364, 388, 388, 397, 398, 405, 414, 433, 438, 444, 475, 482, 489, 504, 533, 539, 540, 554, 554, 556, 569, 588, 594, 628, 650, 664, 673, 680, 712, 712, 730, 786], "ζ = 1/4*": [63, 70, 117, 118, 128, 140, 151, 159, 163, 164, 171, 178, 195, 198, 208, 211, 218, 233, 236, 238, 240, 255, 271, 273, 278, 284, 287, 294, 306, 312, 314, 322, 330, 332, 334, 338, 344, 347, 359, 361, 369, 378, 397, 409, 410, 414, 414, 430, 448, 448, 459, 465, 489, 503, 513, 534, 539, 556, 556, 556, 565, 596, 601, 621, 623, 665, 671, 700, 704, 715, 727, 763], "ζ = 1/2": [121, 121, 123, 123, 128, 128, 152, 152, 156, 156, 188, 188, 220, 220, 229, 229, 237, 237, 238, 238, 243, 243, 260, 260, 264, 264, 287, 287, 312, 312, 320, 320, 331, 331, 335, 335, 356, 356, 371, 371, 388, 388, 401, 401, 416, 416, 435, 435, 452, 452, 455, 455, 494, 494, 504, 504, 555, 555, 556, 556, 562, 562, 610, 610, 659, 659, 668, 668, 720, 720, 730, 730]}}, "density_of_states": {"bin_width_cm-1": 40, "percent_of_modes": [0, 1, 3, 8, 8, 7, 7, 10, 7, 9, 7, 6, 4, 7, 5, 1, 4, 4, 2, 0]}, "mean_frequency_cm-1": 374, "mean_frequency_by_element_cm-1": {"Zr": 227, "O": 448}, "debye_temperature_of_the_mean_frequency_K": 718, "widest_gap_cm-1": 0, "zero_point_energy_meV_per_atom": 69.6, "vibrational_free_energy_meV_per_atom": {"50 K": 70, "100 K": 69, "200 K": 62, "298 K": 48, "600 K": -30, "1000 K": -189}, "vibrational_entropy_J_per_K_mol_atoms": {"50 K": 0.5, "100 K": 3.1, "200 K": 10.2, "298 K": 16.9, "600 K": 31.7, "1000 K": 43.9}, "isochoric_heat_capacity_J_per_K_mol_atoms": {"50 K": 1.6, "100 K": 6.4, "200 K": 14.5, "298 K": 18.8, "600 K": 23.1, "1000 K": 24.2}, "isochoric_specific_heat_at_298_K_J_per_g_K": 0.457, "mean_on_site_force_constant_N_per_m": {"Zr": 338, "O": 211}, "rms_displacement_along_one_axis_at_298_K_Å": {"Zr": 0.054, "O": 0.069}, "rms_displacement_along_one_axis_at_0_K_Å": {"Zr": 0.031, "O": 0.053}, "rms_displacement_by_axis_at_298_K_Å": {"Zr": {"a": 0.054, "b": 0.055, "c": 0.053}, "O": {"a": 0.072, "b": 0.069, "c": 0.067}}}, "measured": ["Measured on ZrO2 (phase not stated): heat capacity 55.53 J/(mol K) (295 K, corrected for impurities).", "Measured on ZrO2 (phase not stated): heat capacity 56.191 J/(mol K), or 18.73 J/(K·mol of atoms) (single crystal, 298.15 K, calorimetry).", "Measured on ZrO2 (phase not stated): heat capacity 56.1 J/(mol K) (298 K).", "Measured on ZrO2 (monoclinic, P21/c): highest zone-centre phonon 753 cm⁻¹ (powder, Raman spectroscopy).", "Measured on ZrO2 (monoclinic, P21/c): highest zone-centre phonon 757 cm⁻¹ (highest Raman-active mode, Raman spectroscopy).", "Measured on ZrO2 (phase not stated): standard entropy 16.8 J/(K·mol of atoms) (298 K).", "Measured on ZrO2 (baddeleyite, P21/c): standard entropy 12.12 cal/(mol K) (298.15 K).", "Measured on ZrO2 (baddeleyite, P21/c): standard entropy 50.36 J/(mol K), or 16.79 J/(K·mol of atoms) (298.15 K)."], "structure": {"cell": {"a": 5.099, "b": 10.092, "c": 5.27}, "sites": [["Zr", "8c", 0.247, 0.1156, 0.0342], ["O", "8c", 0.0021, 0.0222, 0.7388], ["O", "8c", 0.1277, 0.7104, 0.3742]], "relaxed_in": "r²SCAN", "starting_structure": "a calculated one from the Materials Project"}, "ground_state": {"method": "r²SCAN", "program": "dft", "energy_above_hull_meV_per_atom": 13, "magnetic_order": "none"}, "notes_on_the_results": {"notes": ["The optical frequencies at Γ are without the shift of the longitudinal modes, which takes none above the highest.", "The zone's boundary is listed only where a wave doubles the cell. The softest mode there has 75% of its kinetic energy on Zr and 25% on O, and moves the atoms mostly along a.", "The spectrum has no gap wider than 6 cm⁻¹.", "The remaining notes are on the crystal's structure and ground state.", "The crystal lies 13 meV per atom above another structure of this formula, a measured one (COD 2300296) in space group P2_1/c."]}, "run_times": {"this_property": ["r²SCAN single point (24 atoms, 64 k-points): 17 s on 4 vCPUs (AMD EPYC).", "r²SCAN single point, 118 runs: from 10 s (24 atoms, 64 k-points) to 76 s (96 atoms, 16 k-points) on 16 vCPUs, summing to 67 min.", "r²SCAN DFPT permittivity and Born charges with their ground state (24 atoms, 48 k-points, further k-points of its own for the field's response): 17 s on 16 vCPUs (AMD EPYC).", "phonopy, phonon spectrum and thermal properties from given force constants (24 atoms): 5 s on 4 vCPUs (AMD EPYC).", "phonopy, phonon density of states from given force constants (24 atoms): 3 s on 4 vCPUs (AMD EPYC).", "phonopy, phonon dispersion from given force constants (24 atoms): 2 s on 4 vCPUs (AMD EPYC).", "Together these used 18 vCPU-hours."]}}